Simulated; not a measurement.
{"formula": "Ca2Pd3Ga4Ge", "space_group": "P-4m2", "property": "orbital make-up of the electronic states", "method": {"name": "r²SCAN, with Löwdin's projections of the states", "program": "our DFT code", "known_error": "In our tests on 61 crystals, our DFT code and VASP agreed within 0.05 eV on a centre and 1 point on a share nine times in ten, but another choice of orbitals often changes a share by 10 to 60% of itself, and typically moves a centre by 0.1 eV, or by 0.3 for an early metal's d and 0.7 for a metal's p."}, "notes": ["Our DFT code projects the states on free atoms' orbitals, made orthogonal by Löwdin's method, and our own script averages over energy, so counts and shares are approximate.", "A shell's centre is the mean energy of the middle 80% of its filled states, over all its element's atoms, and its marks are the means around their 10% and 90% points. Its count includes its share of the bonds, so a formally empty shell has one too.", "Energies are from the Fermi level, and states are counted down to −12 eV, or −17 for Ga 4s, Ga 4p, Ge 4s and Ge 4p. A shell may have gaps between its marks, so its centre is a mean and needn't be a level. Weight in a distant band can pull a mark far out, and the centre too.", "Densities of states are of both spins, and are converged to about 5%, except beside narrow peaks and in dips. Those at the Fermi level are averaged over about 0.1 eV, so beside a steep edge they take in its tail.", "The rest of the states lies in shells that aren't named, such as most elements' outer s, or in no orbital, as between the atoms. Most metals' empty p shells aren't projected on, so their neighbours' counts and shares take in part of that weight.", "The empty d shell of Ca is projected on for the shares, and not for the counts.", "The d shell of Ca is wide enough to take in part of the neighbours' states, so its weight at the Fermi level can be too high."], "values": {"filled_shells": {"Pd 4d": {"electrons_per_atom": 9.3, "centre_eV": -3.48, "lower_mark_eV": -4.8, "upper_mark_eV": -2.1}, "Ga 4s": {"electrons_per_atom": 1.2, "centre_eV": -6.49, "lower_mark_eV": -9.4, "upper_mark_eV": -1.5}, "Ga 4p": {"electrons_per_atom": 2.3, "centre_eV": -3.08, "lower_mark_eV": -7.3, "upper_mark_eV": -0.4}, "Ge 4s": {"electrons_per_atom": 1.3, "centre_eV": -8.71, "lower_mark_eV": -10.9, "upper_mark_eV": -2.4}, "Ge 4p": {"electrons_per_atom": 2.9, "centre_eV": -3.71, "lower_mark_eV": -7.5, "upper_mark_eV": -0.9}}, "states_at_the_fermi_level_per_eV_per_atom": 0.42, "mean_states_per_eV_per_atom_in_ranges_from_the_fermi_level": {"−1.5 to 0 eV": 0.4, "−0.3 to 0 eV": 0.45, "0 to 0.3 eV": 0.42, "0 to 1.5 eV": 0.36}, "shares_at_the_fermi_level_percent": {"Ga 4p": 45, "Ca 3d": 18, "Pd 4d": 17, "Ga 4s": 6, "Ge 4p": 6, "Ge 4s": 1, "the rest": 8}, "states_at_the_fermi_level_per_eV_per_atom_of_its_element": {"Ca 3d": 0.37, "Pd 4d": 0.23, "Ga 4s": 0.065, "Ga 4p": 0.47, "Ge 4s": 0.05, "Ge 4p": 0.24}}, "structure": {"cell": {"a": 4.18, "c": 10.849}, "sites": [["Ca", "2g", 0, 0.5, 0.2508], ["Pd", "1a", 0, 0, 0], ["Pd", "2g", 0, 0.5, 0.6318], ["Ga", "1c", 0.5, 0.5, 0.5], ["Ga", "1d", 0, 0, 0.5], ["Ga", "2g", 0, 0.5, 0.8605], ["Ge", "1b", 0.5, 0.5, 0]], "relaxed_in": "r²SCAN", "starting_structure": "a calculated one from the Alexandria database"}, "ground_state": {"method": "r²SCAN", "program": "our DFT code", "energy_above_hull_meV_per_atom": 53, "magnetic_order": "none"}, "notes_on_the_results": {"notes": ["Within 1.5 eV of the Fermi level the density of states, per eV and atom and averaged over about 0.1 eV, is highest (0.51) at −1.45 eV. Within 1.5 eV of the Fermi level it is lowest (0.28) at +1.30 eV."]}, "run_times": {"this_property": ["Our DFT code, r²SCAN single point with density of states, 2 runs (10 atoms, 324 k-points, 1,536-point k-mesh for the density of states): 25 to 40 s each on 16 vCPUs (AMD EPYC).", "Of these, the runs added for the analysis of the shells (methods run: r²SCAN) used 6.7 vCPU-minutes.", "Of these, the runs added for the analysis of the Fermi level (methods run: r²SCAN) used 11 vCPU-minutes.", "A calculation may also rest on runs that weren't added for it."]}}